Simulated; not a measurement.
{"formula": "LaTa3O9", "space_group": "Pnma", "property": "surface energy and band edges", "of": {"face": "(1 0 0)", "terminations": ["O, with 2 O at 0.24 Å beneath it as cut", "La, with 2 O at 0.27 Å beneath it as cut"]}, "method": {"name": "r²SCAN on a slab", "program": "dft"}, "notes": ["Those differ slightly, which adds to the error of any difference between the runs, and can by itself fail a check.", "The cut isn't flat, but goes round some atoms.", "The cut breaks 10.4 Ta–O (1.96 to 2.18 Å) and 7.3 La–O (2.46 to 2.82 Å) bonds per nm², for the two new faces together.", "The slab's two sides differ, so its energy and stress are their means, and any pair of numbers is in the order of the terminations.", "The slab is bare and stoichiometric. A learned potential (PET-OMat) chose its cut.", "The values leave out spin–orbit coupling.", "The remaining notes are on the crystal's structure and ground state.", "In a wide-gap oxide of Ti, V, Nb, Ta, Mo or W, the gap in r²SCAN is typically 0 to 15% below the measured edge of absorption, by our tests."], "caution": "Some of these results are doubtful; see the notes after them.", "structure": {"cell": {"a": 6.589, "b": 7.685, "c": 12.528}, "sites": [["La", "4c", 0.0486, 0.25, 0.5231], ["Ta", "4a", 0, 0, 0], ["Ta", "8d", 0.2188, 0.0022, 0.2836], ["O", "4c", 0.1918, 0.25, 0.3186], ["O", "4c", 0.2938, 0.25, 0.7959], ["O", "4c", 0.4364, 0.25, 0.5204], ["O", "8d", 0.0271, 0.0327, 0.1565], ["O", "8d", 0.0899, 0.017, 0.6657], ["O", "8d", 0.2165, 0.5278, 0.4568]], "relaxed_in": "r²SCAN", "starting_structure": "a measured one from the Crystallography Open Database", "slab": {"atoms": 156, "thickness_A": 19.8, "surface_cell": {"a": 7.68, "b": 12.53, "gamma": 90.0}}}, "values": {"mean_surface_energy_J_per_m2": null, "ionisation_energy_eV": null, "electron_affinity_eV": null}, "ground_state": {"method": "r²SCAN", "program": "dft", "energy_above_hull_meV_per_atom": 0, "magnetic_order": "none"}, "notes_on_the_results": {"notes": ["As cut, the slab has an electric field inside, from a polar cut or from charge that passes between its sides, and it wasn't relaxed. Another termination of this face needn't have one. Such a field tilts a slab's levels, and makes its energy depend on its thickness. So its figures are unreliable, and none is given as a value."], "on_the_method": {"known_error": "None applies, since it gives no value."}}, "run_times": {"this_property": ["The learned potential PET-OMat, first guess at the structure, which DFT may not use (52 atoms): 10 s on 4 vCPUs (AMD EPYC).", "The learned potential PET-OMat, screening and relaxations of candidate slabs, 4 runs: from 3.1 min (at most 128 atoms, 1 face) to 11 min (at most 200 atoms, 7 faces) on 16 vCPUs (AMD EPYC), summing to 30 min.", "r²SCAN single point, 16 runs: from 13 s (52 atoms, 24 k-points) to 8.2 min (156 atoms, 40 k-points, cell with vacuum) on 16 vCPUs (AMD EPYC), summing to 23 min.", "r²SCAN single point (52 atoms, 4 k-points, cell with vacuum): 27 s on 4 vCPUs (AMD EPYC).", "r²SCAN relaxation in a fixed cell, 6 runs (cell with vacuum): from 30 s (52 atoms, 9 k-points, 8 steps) to 4.2 min (156 atoms, 6 k-points, 9 steps) on 16 vCPUs (AMD EPYC), summing to 14 min.", "r²SCAN single point with band energies, 3 runs (cell with vacuum): from 1.9 min (104 atoms, 12 k-points, bands at 16 k-points) to 4.8 min (156 atoms, 8 k-points, bands at 14 k-points) on 16 vCPUs (AMD EPYC), summing to 11 min.", "r²SCAN single point with band energies, 2 runs (52 atoms, bands at 1 k-point): 26 s (8 k-points) and 28 s (18 k-points) on 4 vCPUs (AMD EPYC).", "HSE06 single point (52 atoms, 8 k-points): 30 s on 16 vCPUs (AMD EPYC).", "HSE06 single point (104 atoms, 2 k-points, cell with vacuum): 29 min on 32 vCPUs (AMD EPYC).", "HSE06 single point, 2 runs (cell with vacuum): 9.0 min (52 atoms, 4 k-points) and 44 min (104 atoms, 2 k-points) on 16 vCPUs (AMD EPYC).", "Together these used 51 vCPU-hours.", "These runs were for 5 cuts of its faces together."]}}